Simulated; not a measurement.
{"formula": "Rb3HPo", "space_group": "Pm-3m", "property": "spin–orbit splittings at the band edges", "method": {"name": "r²SCAN with spin–orbit coupling", "program": "dft", "known_error": "In our tests on 11 semiconductors with no atom heavier than tellurium, r²SCAN's split-off energies were typically 5% under the measured ones (in Carrier and Wei, arXiv:cond-mat/0403409), while its gaps are usually too narrow, and its spin splittings have had only one test against measurement (Sakano et al., arXiv:1205.3005)."}, "notes": ["The bands, and so the gap, were made self-consistent with spin–orbit coupling, with no atom moved.", "The crystal has an inversion, which with time reversal keeps every level twofold, so no band's spins are split.", "The remaining notes are on the crystal's structure and ground state.", "Nearly all the compounds of Po from which the hull is built are copies of like elements' compounds, so a missing competing phase is likelier than usual.", "Without spin–orbit coupling, the gap in r²SCAN+rVV10 of a compound of Pb, Bi or Po can be far wider than the real one, as it is in PbTe and Bi₂Te₃.", "With spin–orbit coupling a gap in r²SCAN+rVV10 is usually too narrow, so it needn't be nearer the real one than the gap without."], "values": {"r²SCAN_gap_without_the_coupling_eV": 2.72, "r²SCAN_gap_with_the_coupling_eV": 2.13, "valence_top_at": "Γ", "conduction_bottom_at": "Γ", "valence_spin_splitting_meV": 0, "valence_spin_splitting_coefficient_α_eV_Å": 0, "conduction_spin_splitting_meV": 0, "conduction_spin_splitting_coefficient_α_eV_Å": 0}, "structure": {"cell": {"a": 5.623}, "sites": [["Rb", "3c", 0, 0.5, 0.5], ["H", "1b", 0.5, 0.5, 0.5], ["Po", "1a", 0, 0, 0]], "relaxed_in": "r²SCAN+rVV10", "starting_structure": "a guess, made by putting other elements into another crystal's structure, with its cell estimated from like compounds, by learned potentials and a fit to DFT's volumes"}, "ground_state": {"method": "r²SCAN+rVV10", "program": "dft", "energy_above_hull_meV_per_atom": 0, "magnetic_order": "none"}, "notes_on_the_results": {"notes": ["Without the coupling, the valence edge at Γ is a threefold level. With it, the second pair of levels there lies under 1 meV lower than the first, and the third 2.14 eV lower. The closest fit to one threefold level has a split-off energy of 2.14 eV. That doesn't count as a value, since without the coupling another level lies 2.13 eV lower, and the coupling here may be strong enough to mingle the two.", "Without the coupling, the conduction edge isn't a threefold level that lies clear of the other bands, so it gets no split-off energy."]}, "run_times": {"this_property": ["r²SCAN single point, 2 runs (5 atoms): 2 s (54 k-points) and 2 s (256 k-points) on 4 vCPUs.", "r²SCAN single point with band energies, 2 runs (5 atoms, 54 k-points): 2 s (bands at 2 k-points) and 4 s (bands at 36 k-points) on 4 vCPUs.", "r²SCAN+SOC single point with band energies (5 atoms, 54 k-points, with a search for the band edges over many further k-points): 15 s on 16 vCPUs (AMD EPYC).", "Together these used 4.7 vCPU-minutes."]}}